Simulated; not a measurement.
{"material": "Cu₅Sn₄ with Bi on 2 of 12 Sn sites", "family": "alloyed compounds of solder joints and wire bonds", "design": {"compound": "Cu5Sn4", "pad_additive": "none", "pad_percent": 20, "solder_additive": "Bi", "solder_percent": 20}, "formula": "Cu15Sn10Bi2", "started_from": "a structure of the plain compound from a list of calculated crystals, which a learned potential may have relaxed", "space_group_of_that_start": "C2", "method": "r²SCAN, at 0 K, with the cell and atoms relaxed and without spin–orbit coupling", "check_against_measurements": {"summary": "For plain compounds the change of volume passed its check against diffraction, where differences between two missed by 1.6 percentage points (root mean square, 106 crystals), or 2.1 for those of Fe and Co (19). So did an additive's effect on it in alloys without Fe or Co, missing by 0.8 in 10 series. The heat was compared with calorimetry on 52 crystals, and on 11 additions, whose effects it missed by 3.7 kJ for each mole of atoms, against a bar of 2.5, and the energy above rivals is unchecked.", "properties": {"change of volume": {"bar": "missed, with an error in an additive's effect of 1.01 percentage points in alloys with Fe or Co, the only ones that missed, against a bar of 1 and 1.7 for predicting no change", "least_change_taken_as_resolved": "2.2 percentage points"}, "heat of reaction": {"bar": "missed, with an error in a change of 11 kJ for each mole of atoms, against a bar of 8 and 27 for predicting no change", "least_change_taken_as_resolved": "11.1 kJ/mol of atoms"}}}, "warnings": "The compound is in the lowest of the ordered structures that were tried, which isn't always the one that is known, and it may form only when hot or under pressure. Most measured compounds of Cu, Ni, Fe and Co give out more heat than is calculated, so a positive heat needn't mean that one doesn't form. The rivals are the elements and a list of binary compounds, calculated in the same way, with no solid solutions or ternary compounds. Phonons aren't tested.", "volume_change_on_forming_from_the_solid_elements_percent": -7.19, "heat_of_formation_kJ_per_mole_of_atoms": 0.38, "energy_above_its_rivals_kJ_per_mole_of_atoms": 4.08, "rivals_lowest_mixture_by_shares_of_the_atoms": {"Cu": 0.185, "Bi": 0.074, "CuSn": 0.741}, "largest_move_of_an_atom_on_relaxing_angstrom": 0.07, "largest_strain_of_the_cells_shape_percent": 0.6, "passes_the_test_of_stability": true, "test_of_stability": "On relaxing, no atom moves by over 0.6 Å and the cell's shape strains by at most 12%. The crystal also lies at most 5 kJ for each mole of atoms above its rivals, or, if the compound without additives already lies above its own rivals, at most 5 kJ more than that.", "volume_cubic_angstrom_per_atom": 17.907, "density_g_per_cm3": 8.786, "structure_before_relaxing": {"cell_angstrom": [[6.3949, -3.6857, 0.0], [6.3949, 3.6857, 0.0], [-0.0979, 0.0, 10.232]], "symbols": ["Cu", "Cu", "Cu", "Cu", "Cu", "Cu", "Cu", "Cu", "Cu", "Cu", "Cu", "Cu", "Cu", "Cu", "Cu", "Bi", "Bi", "Sn", "Sn", "Sn", "Sn", "Sn", "Sn", "Sn", "Sn", "Sn", "Sn"], "fractional_positions": [[0.32092, 0.67908, 0.0], [0.97927, 0.00331, 0.37663], [0.99669, 0.02073, 0.62337], [0.99635, 0.98901, 0.12533], [0.01099, 0.00364, 0.87467], [0.97402, 0.68583, 0.25008], [0.31417, 0.02598, 0.74992], [0.66215, 0.68824, 0.37706], [0.31176, 0.33784, 0.62294], [0.64706, 0.68646, 0.12528], [0.31354, 0.35294, 0.87472], [0.29863, 0.38073, 0.12536], [0.61927, 0.70137, 0.87464], [0.29411, 0.36816, 0.37626], [0.63184, 0.70589, 0.62374], [0.67828, 0.32172, 0.0], [0.65138, 0.34862, 0.5], [0.62235, 0.05179, 0.24968], [0.94821, 0.37765, 0.75032], [0.31383, 0.04447, 0.01943], [0.95553, 0.68617, 0.98057], [0.31209, 0.02528, 0.48002], [0.97472, 0.68791, 0.51998], [0.34171, 0.67776, 0.26952], [0.32224, 0.65829, 0.73048], [0.96978, 0.32859, 0.24983], [0.67141, 0.03022, 0.75017]]}, "structure_after_relaxing": {"cell_angstrom": [[6.3633, -3.7059, 0.0056], [6.3633, 3.7059, 0.0056], [-0.0884, -0.0, 10.2512]], "symbols": ["Cu", "Cu", "Cu", "Cu", "Cu", "Cu", "Cu", "Cu", "Cu", "Cu", "Cu", "Cu", "Cu", "Cu", "Cu", "Bi", "Bi", "Sn", "Sn", "Sn", "Sn", "Sn", "Sn", "Sn", "Sn", "Sn", "Sn"], "fractional_positions": [[0.31331, 0.68669, 0.0], [0.9881, -0.0043, 0.37532], [1.0043, 0.0119, 0.62468], [1.00599, 0.98068, 0.12831], [0.01932, -0.00599, 0.87169], [0.97229, 0.68619, 0.25118], [0.31381, 0.02771, 0.74882], [0.65966, 0.69492, 0.37582], [0.30508, 0.34034, 0.62418], [0.64378, 0.69504, 0.12656], [0.30496, 0.35622, 0.87344], [0.28995, 0.38302, 0.12607], [0.61698, 0.71005, 0.87393], [0.28964, 0.36663, 0.3749], [0.63337, 0.71036, 0.6251], [0.67745, 0.32255, 0.0], [0.65384, 0.34616, 0.5], [0.62155, 0.04894, 0.24925], [0.95106, 0.37845, 0.75075], [0.31287, 0.04556, 0.01814], [0.95444, 0.68713, 0.98186], [0.31385, 0.02277, 0.48069], [0.97723, 0.68615, 0.51931], [0.34029, 0.67733, 0.26717], [0.32267, 0.65971, 0.73283], [0.97415, 0.32765, 0.24994], [0.67235, 0.02585, 0.75006]]}, "additives_sites": "One ordered arrangement, the lowest that the learned potential PET-MAD found on relaxing candidates. It also gave the starting volume.", "unused_percentage": "Where the design's additive is \"none\", nothing is added, and the percentage beside it has no effect.", "run_times": ["search of arrangements with the learned potential PET-MAD (27 atoms): 33 s on 16 vCPUs (Intel Xeon).", "r²SCAN relaxation of the cell, 2 runs (27 atoms): 358 to 520 s each on 16 vCPUs (AMD EPYC).", "r²SCAN bands in the DFT code (27 atoms): 250 s on 16 vCPUs (AMD EPYC)."]}